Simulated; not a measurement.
{"material": "ZrMo₂ on AlGaN₂(10-10)", "family": "contacts to nitride semiconductors", "design": {"semiconductor": "AlGaN2", "face": "(10-10)", "contact": "ZrMo2"}, "name": "ZrMo₂ on AlGaN₂(10-10)", "semiconductor": "AlGaN2", "semiconductor_face": "(10-10)", "contact": "ZrMo2", "contact_structure": "relaxed from COD 1522745", "contact_space_group": "Fd-3m", "spin": "none, so any magnetic order is left out", "terminating_element": null, "segregated_element": null, "method": "Periodic cells of alternating semiconductor and contact, each with two interfaces and its own orientation of the contact, which takes the strain. The learned potential PET-MAD chose each cell's endings and arrangement. Our DFT code then relaxed all but the semiconductor's middle in r²SCAN (PAW, 480 eV). A barrier joins r²SCAN's Fermi level to the bulk's HSE06 band edges through the electrostatic potential in that middle, with spin–orbit coupling in the valence edge. It is the named face's, and the interface energy is the mean of that face's and the opposite one's. The interface energy is against the bulk semiconductor and the strained contact, whose strain energy is the learned potential's, at the chemical potentials given, which are in the middle of any range that is left free, and against the pure element for any added atoms. That with no reservoir has each cell at the potentials that favour it least, of those that the two crystals allow with the difference between the two mixed elements held as given. A relaxation has settled once its forces are under 0.12 eV/Å and the next step promises under 0.03 eV, or once they are under 0.35 eV/Å and two steps have gained under 0.03 eV.", "check_against_measurements": {"summary": "This method failed its comparison with measurements on such contacts. Against published electron barriers of 13 contacts on GaN and AlN, it was 1.16 eV off (root mean square), though studies of n-type and p-type layers differ by more than that among themselves. Within one study, the difference between two contacts was 1.00 eV off, which is worse than the 0.42 eV of predicting none. AlGaN₂, BN, most compounds and interface energies are unchecked. That comparison came before the search was made to favour stoichiometric faces, and a rerun of most of its cases was still worse than predicting none. The calculated gaps of GaN and AlN are 3.15 and 5.61 eV, against a measured 3.43 (Liu et al., MRS Proceedings) and 6.02 (Physical Review B 82, 075208, 2010). So these values are this method's, and aren't known to be a real contact's.", "properties": {}}, "notes": ["with one cell, the barrier is that of the arrangement found, and another search could give a different one", "this face is nonpolar, but the ordered crystal's two sides differ, so the barrier is one side's, and is rough, as the potential's slope in the semiconductor's middle is followed in a straight line to the face", "every interface is clean and at 0 K; the search lets the outer 3 to 4 Å of each crystal mix, which for a reactive metal can take up most or all of the contact, as that may be only 11 Å thick", "the search is short and can miss the lowest arrangement, and the barriers have no image lowering or band bending", "the k-mesh is shifted to leave out the zone's centre, so states at a band's very edge aren't sampled; a negative barrier means that the Fermi level lies in the band, and its size is rough", "VASP supplied the band edges' small steps from the k-mesh to the true extrema, and the spin–orbit shift", "the two mixed elements' chemical potentials differ as the energies of formation of AlN and GaN do, or as nearly as the contact allows", "in choosing the cells, any more or less N than a stoichiometric face has was priced at whichever end of the semiconductor's range of chemical potentials favours it least", "AlGaN₂ is an ordered crystal, which stands for the alloy with equal parts"], "caution": "Some of these results are doubtful; see the notes after them.", "electron_barrier_eV": 1.44, "hole_barrier_eV": 2.74, "hse06_band_gap_eV": 4.18, "interface_energy_J_per_m2": 0.32, "interface_energy_with_no_reservoir_J_per_m2": 0.9, "values_are": "means over the cells", "cells_without_a_result": 0, "barrier_standard_error_eV": 0.27, "barrier_standard_error_is": "from the 0.27 eV by which such a contact's cells usually scatter", "chemical_potentials_against_the_elements_eV": {"Al": -2.6, "Ga": -0.65, "N": -0.65, "Zr": -0.2, "Mo": -0.1}, "cells": [{"contact_face": "(111)", "contact_strains_percent": [1.5, -5.1], "area_angstrom2": 48.1, "formula": "Al24Ga24Mo25N52Zr17", "electron_barrier_eV": 1.44, "hole_barrier_eV": 2.74, "interface_energy_J_per_m2": 0.32, "rough_electron_barrier_at_the_opposite_face_eV": 1.65, "k_mesh": [6, 4, 1], "largest_force_eV_per_angstrom": 0.076, "relaxation_settled": true, "thickest_mixed_layer_angstrom": 0.3, "contact_atoms": 42, "contact_atoms_over_3.6_angstrom_from_the_semiconductors": 28, "structure_from_the_learned_potential": {"lattice_angstrom": [[0.0, 5.098, 0.0], [-9.436, 0.0, 0.0], [3.605, 0.775, 38.499]], "species": ["Mo", "Mo", "Mo", "Mo", "Mo", "Mo", "Zr", "Zr", "Mo", "Mo", "Zr", "N", "Zr", "N", "N", "N", "Ga", "Ga", "N", "Al", "Al", "Al", "N", "N", "N", "N", "N", "Ga", "Ga", "Ga", "Al", "N", "Al", "N", "Al", "N", "Ga", "N", "Ga", "N", "Ga", "N", "Al", "N", "Al", "N", "Al", "N", "Ga", "N", "Ga", "N", "Ga", "N", "Al", "N", "Al", "N", "Al", "N", "Ga", "N", "Ga", "N", "Ga", "N", "Al", "N", "Al", "N", "Al", "N", "Ga", "N", "Ga", "N", "Ga", "N", "Al", "N", "Al", "N", "Al", "N", "Ga", "N", "Ga", "N", "Ga", "N", "Al", "Al", "Al", "N", "N", "N", "N", "Ga", "N", "Ga", "N", "Ga", "Al", "Al", "N", "N", "Al", "N", "N", "Ga", "N", "N", "Zr", "Zr", "Zr", "Mo", "Zr", "Zr", "Mo", "Mo", "Mo", "Mo", "Mo", "Mo", "Zr", "Zr", "Mo", "Mo", "Zr", "Zr", "Mo", "Mo", "Mo", "Mo", "Mo", "Mo", "Zr", "Zr", "Mo", "Mo", "Zr", "Zr"], "cartesian_positions_angstrom": [[-8.258, 4.704, -14.374], [-5.871, 3.44, -14.354], [-5.873, 0.881, -14.33], [-1.169, 0.932, -14.241], [-1.189, 3.5, -14.226], [-3.499, 2.206, -14.157], [-8.287, 2.142, -12.857], [-3.333, 4.83, -12.293], [-5.134, 1.913, -12.122], [-0.268, 4.868, -11.899], [-6.623, 4.657, -11.62], [-9.016, 3.182, -11.205], [-1.616, 2.456, -10.857], [-1.699, 0.355, -10.63], [-4.888, 0.281, -10.537], [-8.078, 0.528, -10.428], [-4.431, 3.284, -10.282], [-7.435, 2.336, -10.256], [-1.575, 3.138, -8.765], [-1.608, 5.046, -8.714], [-7.93, 5.062, -8.621], [-4.758, 0.122, -8.593], [-7.808, 3.181, -8.575], [-4.686, 3.324, -8.44], [-3.138, 0.604, -7.761], [-6.341, 0.619, -7.723], [-0.061, 0.537, -7.75], [-0.011, 2.504, -7.762], [-3.09, 2.552, -7.694], [-6.266, 2.57, -7.629], [-6.297, 0.019, -5.882], [-6.288, 3.233, -5.861], [-3.141, 0.012, -5.905], [-3.129, 3.217, -5.902], [-9.448, -0.004, -5.904], [-9.439, 3.193, -5.95], [-7.864, 2.55, -4.994], [-7.864, 0.584, -4.994], [-4.718, 2.55, -4.994], [-4.718, 0.584, -4.994], [-1.573, 2.55, -4.994], [-1.573, 0.584, -4.994], [-4.718, 0.012, -3.178], [-4.718, 3.217, -3.178], [-1.573, 0.012, -3.178], [-1.573, 3.217, -3.178], [-7.864, 0.012, -3.178], [-7.864, 3.217, -3.178], [-6.291, 2.55, -2.27], [-6.291, 0.584, -2.27], [-3.145, 2.55, -2.27], [-3.145, 0.584, -2.27], [-9.436, 2.55, -2.27], [-9.436, 0.584, -2.27], [-3.145, 0.012, -0.454], [-3.145, 3.217, -0.454], [-9.436, 0.012, -0.454], [-9.436, 3.217, -0.454], [-6.291, 0.012, -0.454], [-6.291, 3.217, -0.454], [-4.718, 2.55, 0.454], [-4.718, 0.584, 0.454], [-1.573, 2.55, 0.454], [-1.573, 0.584, 0.454], [-7.864, 2.55, 0.454], [-7.864, 0.584, 0.454], [-1.573, 0.012, 2.27], [-1.573, 3.217, 2.27], [-7.864, 0.012, 2.27], [-7.864, 3.217, 2.27], [-4.718, 0.012, 2.27], [-4.718, 3.217, 2.27], [-3.145, 2.55, 3.178], [-3.145, 0.584, 3.178], [-9.436, 2.55, 3.178], [-9.436, 0.584, 3.178], [-6.291, 2.55, 3.178], [-6.291, 0.584, 3.178], [-9.436, 0.012, 4.994], [-9.436, 3.217, 4.994], [-6.291, 0.012, 4.994], [-6.291, 3.217, 4.994], [-3.145, 0.012, 4.994], [-3.145, 3.217, 4.994], [-1.583, 2.555, 5.898], [-1.583, 0.589, 5.907], [-7.861, 2.551, 5.881], [-7.86, 0.589, 5.894], [-4.71, 2.556, 5.909], [-4.711, 0.586, 5.921], [-7.847, 5.105, 7.675], [-1.605, 5.109, 7.693], [-4.695, 5.106, 7.717], [-7.857, 3.214, 7.714], [-1.613, 3.218, 7.741], [-4.69, 3.212, 7.759], [-0.014, 0.6, 8.541], [-0.016, 2.554, 8.57], [-6.27, 0.586, 8.601], [-6.28, 2.545, 8.611], [-3.142, 0.59, 8.702], [-3.146, 2.566, 8.738], [-0.009, 5.086, 10.26], [-6.287, 5.098, 10.364], [-0.042, 3.221, 10.381], [-6.296, 3.21, 10.427], [-3.136, 5.135, 10.499], [-3.143, 3.217, 10.632], [-7.876, 0.551, 11.192], [-7.888, 2.559, 11.374], [-1.526, 0.508, 11.503], [-4.712, 0.47, 11.527], [-1.477, 2.829, 11.914], [-4.866, 2.884, 11.978], [-9.154, 0.425, 12.966], [-6.211, 0.45, 13.148], [-3.13, 0.403, 13.474], [-7.79, 3.0, 14.103], [-3.053, 2.961, 14.982], [-5.407, 1.697, 15.256], [-5.396, 4.247, 15.26], [-0.799, 1.712, 15.314], [-0.804, 4.221, 15.311], [-7.81, 0.441, 15.558], [-7.792, 2.975, 17.108], [-3.101, 0.419, 16.875], [-4.642, 2.97, 17.435], [-9.375, 0.422, 17.592], [-6.186, 0.422, 18.112], [-1.518, 2.969, 18.041], [-3.869, 4.24, 19.699], [-8.574, 1.704, 19.823], [-6.215, 2.972, 19.784], [-1.503, 0.423, 19.733], [-3.866, 1.7, 19.7], [-8.573, 4.243, 19.824], [-6.236, 0.424, 21.429], [-1.503, 2.978, 21.409], [-3.066, 0.427, 21.942], [-7.814, 2.979, 22.058], [-4.652, 2.964, 22.472], [-9.355, 0.438, 22.629]]}, "structure_relaxed_in_r2scan": {"lattice_angstrom": [[0.0, 5.098, 0.0], [-9.436, 0.0, 0.0], [3.608, 0.787, 38.511]], "species": ["Mo", "Mo", "Mo", "Mo", "Mo", "Mo", "Zr", "Zr", "Mo", "Mo", "Zr", "N", "Zr", "N", "N", "N", "Ga", "Ga", "N", "Al", "Al", "Al", "N", "N", "N", "N", "N", "Ga", "Ga", "Ga", "Al", "N", "Al", "N", "Al", "N", "Ga", "N", "Ga", "N", "Ga", "N", "Al", "N", "Al", "N", "Al", "N", "Ga", "N", "Ga", "N", "Ga", "N", "Al", "N", "Al", "N", "Al", "N", "Ga", "N", "Ga", "N", "Ga", "N", "Al", "N", "Al", "N", "Al", "N", "Ga", "N", "Ga", "N", "Ga", "N", "Al", "N", "Al", "N", "Al", "N", "Ga", "N", "Ga", "N", "Ga", "N", "Al", "Al", "Al", "N", "N", "N", "N", "Ga", "N", "Ga", "N", "Ga", "Al", "Al", "N", "N", "Al", "N", "N", "Ga", "N", "N", "Zr", "Zr", "Zr", "Mo", "Zr", "Zr", "Mo", "Mo", "Mo", "Mo", "Mo", "Mo", "Zr", "Zr", "Mo", "Mo", "Zr", "Zr", "Mo", "Mo", "Mo", "Mo", "Mo", "Mo", "Zr", "Zr", "Mo", "Mo", "Zr", "Zr"], "cartesian_positions_angstrom": [[-8.299, 4.712, -14.334], [-5.899, 3.47, -14.308], [-5.87, 0.901, -14.315], [-1.186, 0.965, -14.225], [-1.192, 3.522, -14.216], [-3.493, 2.254, -14.174], [-8.283, 2.139, -12.838], [-3.36, 4.879, -12.275], [-5.193, 1.957, -12.098], [-0.256, 4.917, -11.841], [-6.637, 4.696, -11.587], [-8.971, 3.21, -11.201], [-1.581, 2.497, -10.934], [-1.759, 0.406, -10.647], [-4.87, 0.283, -10.531], [-8.106, 0.536, -10.381], [-4.428, 3.321, -10.271], [-7.418, 2.345, -10.245], [-1.567, 3.148, -8.778], [-1.616, 5.054, -8.741], [-7.934, 5.058, -8.608], [-4.762, 0.133, -8.591], [-7.81, 3.18, -8.547], [-4.68, 3.332, -8.409], [-3.136, 0.613, -7.753], [-6.343, 0.625, -7.704], [-0.073, 0.543, -7.741], [-0.018, 2.507, -7.774], [-3.075, 2.562, -7.708], [-6.26, 2.576, -7.627], [-6.296, 0.02, -5.889], [-6.288, 3.234, -5.842], [-3.14, 0.014, -5.919], [-3.126, 3.217, -5.89], [-9.453, -0.004, -5.915], [-9.44, 3.193, -5.936], [-7.864, 2.55, -4.994], [-7.864, 0.584, -4.994], [-4.718, 2.55, -4.994], [-4.718, 0.584, -4.994], [-1.573, 2.55, -4.994], [-1.573, 0.584, -4.994], [-4.718, 0.012, -3.178], [-4.718, 3.217, -3.178], [-1.573, 0.012, -3.178], [-1.573, 3.217, -3.178], [-7.864, 0.012, -3.178], [-7.864, 3.217, -3.178], [-6.291, 2.55, -2.27], [-6.291, 0.584, -2.27], [-3.145, 2.55, -2.27], [-3.145, 0.584, -2.27], [-9.436, 2.55, -2.27], [-9.436, 0.584, -2.27], [-3.145, 0.012, -0.454], [-3.145, 3.217, -0.454], [-9.436, 0.012, -0.454], [-9.436, 3.217, -0.454], [-6.291, 0.012, -0.454], [-6.291, 3.217, -0.454], [-4.718, 2.55, 0.454], [-4.718, 0.584, 0.454], [-1.573, 2.55, 0.454], [-1.573, 0.584, 0.454], [-7.864, 2.55, 0.454], [-7.864, 0.584, 0.454], [-1.573, 0.012, 2.27], [-1.573, 3.217, 2.27], [-7.864, 0.012, 2.27], [-7.864, 3.217, 2.27], [-4.718, 0.012, 2.27], [-4.718, 3.217, 2.27], [-3.145, 2.55, 3.178], [-3.145, 0.584, 3.178], [-9.436, 2.55, 3.178], [-9.436, 0.584, 3.178], [-6.291, 2.55, 3.178], [-6.291, 0.584, 3.178], [-9.436, 0.012, 4.994], [-9.436, 3.217, 4.994], [-6.291, 0.012, 4.994], [-6.291, 3.217, 4.994], [-3.145, 0.012, 4.994], [-3.145, 3.217, 4.994], [-1.582, 2.556, 5.913], [-1.582, 0.591, 5.898], [-7.862, 2.552, 5.894], [-7.861, 0.591, 5.884], [-4.709, 2.554, 5.915], [-4.711, 0.588, 5.904], [-7.851, 5.106, 7.683], [-1.605, 5.11, 7.702], [-4.697, 5.107, 7.716], [-7.859, 3.214, 7.708], [-1.608, 3.218, 7.739], [-4.686, 3.216, 7.738], [-0.016, 0.604, 8.533], [-0.012, 2.558, 8.605], [-6.27, 0.593, 8.578], [-6.273, 2.55, 8.618], [-3.148, 0.592, 8.682], [-3.15, 2.565, 8.748], [-0.008, 5.09, 10.271], [-6.289, 5.099, 10.356], [-0.027, 3.226, 10.399], [-6.264, 3.219, 10.4], [-3.152, 5.123, 10.49], [-3.152, 3.215, 10.59], [-7.873, 0.586, 11.164], [-7.845, 2.599, 11.379], [-1.538, 0.472, 11.484], [-4.735, 0.429, 11.546], [-1.518, 2.926, 11.942], [-4.861, 2.99, 12.034], [-9.199, 0.492, 12.951], [-6.291, 0.51, 13.103], [-3.166, 0.469, 13.422], [-7.79, 3.068, 14.08], [-3.096, 3.028, 14.97], [-5.409, 1.759, 15.248], [-5.402, 4.308, 15.24], [-0.839, 1.779, 15.276], [-0.832, 4.276, 15.284], [-7.828, 0.508, 15.525], [-7.8, 3.034, 17.088], [-3.125, 0.474, 16.848], [-4.649, 3.022, 17.483], [-9.398, 0.477, 17.599], [-6.204, 0.476, 18.11], [-1.541, 3.026, 18.014], [-3.867, 4.287, 19.718], [-8.59, 1.75, 19.807], [-6.224, 3.019, 19.776], [-1.509, 0.472, 19.747], [-3.861, 1.742, 19.717], [-8.593, 4.303, 19.809], [-6.236, 0.464, 21.443], [-1.507, 3.024, 21.429], [-3.056, 0.46, 21.946], [-7.824, 3.027, 22.01], [-4.654, 2.998, 22.496], [-9.342, 0.482, 22.646]]}}], "notes_on_the_results": {"notes": ["in cell 1 the two interfaces together hold much more N than the semiconductor's formula gives, as the search could add and remove atoms; a real contact with less N to draw on could have another barrier", "the search could add or remove atoms at the chemical potentials given, as if from a reservoir, and the interface energy includes what that gained; had the two crystals been their only source, with pure elements left over or the alloy's proportions shifted, the same cells would give 0.90 J/m², or less if those elements reacted in turn"]}, "run_times": ["structure search with the learned potential PET-MAD (142 atoms): 777 s on 16 vCPUs (AMD EPYC).", "r²SCAN relaxation in our DFT code (142 atoms): 375 s on 16 vCPUs (Intel Xeon).", "r²SCAN single point in our DFT code (142 atoms): 1,498 s on 16 vCPUs (Intel Xeon)."]}